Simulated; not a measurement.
{"formula": "Zn2(O2)F4", "space_group": "C2/m", "property": "orbital make-up of the electronic states", "method": {"name": "r²SCAN+rVV10, with Löwdin's projections of the states", "program": "our DFT code", "known_error": "In our tests on 61 crystals, our DFT code and VASP agreed within 0.05 eV on a centre and 1 point on a share nine times in ten, but another choice of orbitals often changes a share by 10 to 60% of itself, and typically moves a centre by 0.1 eV, or by 0.3 for an early metal's d and 0.7 for a metal's p."}, "notes": ["Our DFT code projects the states on free atoms' orbitals, made orthogonal by Löwdin's method, and our own script averages over energy, so counts and shares are approximate.", "A shell's centre is the mean energy of the middle 80% of its filled states, over all its element's atoms, and its marks are the means around their 10% and 90% points. Its count includes its share of the bonds, so a formally empty shell has one too.", "What a shell has below the lowest energy that is counted, as in the 2s bands of N, O and F, is left out, so its count can be short.", "In our tests against measurement (in arXiv:1505.05245 and arXiv:2007.11150), r²SCAN put the d states of Zn and Cd 1.6 to 3.2 eV too high.", "Energies are from the valence-band top, and states are counted down to −12 eV, or −17 for Zn 3d. A shell may have gaps between its marks, so its centre is a mean and needn't be a level. Weight in a distant band can pull a mark far out, and the centre too.", "The shares of the highest filled and the lowest empty state are means over any states that are degenerate with them. Those within 0.3 eV can differ, since a flatter band nearby can outweigh that state.", "The rest of the states lies in shells that aren't named, such as most elements' outer s, or in no orbital, as between the atoms. Most metals' empty p shells aren't projected on, so their neighbours' counts and shares take in part of that weight.", "The remaining notes are on the crystal's structure and ground state.", "Where the moments lie on non-metals, the gap in r²SCAN+rVV10 can be far narrower than a hybrid functional's.", "r²SCAN+rVV10 can choose the wrong magnetic order, or give one to a crystal that really has none."], "structure": {"cell": {"a": 14.759, "b": 3.101, "c": 5.385, "beta": 79.15}, "sites": [["Zn", "4i", 0.2478, 0, 0.2507], ["O", "4i", 0.0178, 0, 0.3896], ["F", "4i", 0.1838, 0, 0.6203], ["F", "4i", 0.3175, 0, 0.8847]], "relaxed_in": "r²SCAN+rVV10", "starting_structure": "a calculated one from the Alexandria database"}, "values": {"filled_shells": {"Zn 3d": {"electrons_per_atom": 10.0, "centre_eV": -4.55, "lower_mark_eV": -6.2, "upper_mark_eV": -2.4}, "O 2p": {"electrons_per_atom": 3.7, "centre_eV": -4.48, "lower_mark_eV": -7.0, "upper_mark_eV": 0.0}, "F 2p": {"electrons_per_atom": 5.8, "centre_eV": -4.27, "lower_mark_eV": -6.3, "upper_mark_eV": -2.1}}, "shares_within_0.3_eV_of_the_valence_band_top_percent": {"O 2p": 99, "F 2p": 1}, "shares_within_0.3_eV_of_the_conduction_band_bottom_percent": {"O 2p": 98, "the rest": 2}, "shares_of_the_highest_filled_state_percent": {"O 2p": 99, "F 2p": 1}, "shares_of_the_lowest_empty_state_percent": {"O 2p": 85, "F 2p": 2, "the rest": 13}}, "ground_state": {"method": "r²SCAN+rVV10", "program": "our DFT code", "energy_above_hull_meV_per_atom": 92, "magnetic_order": "antiferromagnetic"}, "run_times": {"this_property": ["Our DFT code, r²SCAN+rVV10 single point with density of states (16 atoms, 80 k-points, 792-point k-mesh for the density of states, spin-polarised): 47 s on 16 vCPUs (AMD EPYC)."]}}